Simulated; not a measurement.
{"formula": "NaLa2(CO3)3F", "space_group": "P-6m2", "property": "phonon spectrum", "method": {"name": "harmonic phonons by finite displacements in r²SCAN", "program": "The DFT code for the forces and phonopy 4.13 for the interpolation, with our own scripts for the force constants and sums", "known_error": "In our tests of r²SCAN on insulators without moments, the highest optical frequency at Γ, without any longitudinal shift, was typically 1.3% from the measured one (91 crystals) and the entropy at 298 K 1.2% (62), with nine in ten within about 6 and 4%, but one soft polar mode was 30% too low."}, "notes": ["The force constants are from frozen waves at 4 distinct wavevectors, on a superlattice that is at least 10 Å across.", "The LO–TO splitting is from Born charges and ε∞ found by perturbation theory with r²SCAN.", "The optical frequencies at Γ are without the shift of the longitudinal modes.", "The sums over the modes are given whether or not the crystal survives to each temperature, and leave out anharmonicity and thermal expansion.", "An instability between the calculated wavevectors could be missed, as could a weak one to a uniform strain.", "The Debye temperature is that of a Debye spectrum with the same mean frequency, and can lie far from the usual one, which rests on the sound waves.", "The dispersion's lines are in the reciprocal axes of the conventional cell, and run from Γ up to the wave that doubles the primitive cell. A point with * is interpolated, which is least sure for the lowest branches, and can make a real mode imaginary. At ζ = 0 the longitudinal modes have their shift for that direction.", "The remaining notes are on the crystal's structure and ground state.", "The gap in r²SCAN is typically 20 to 30% too narrow, by our tests."], "values": {"has_imaginary_modes": false, "highest_frequency_cm-1": 1568, "optical_frequencies_at_gamma_cm-1": [67, 75, 75, 136, 136, 140, 140, 163, 171, 176, 176, 176, 176, 194, 194, 208, 208, 211, 213, 227, 232, 232, 257, 263, 263, 278, 389, 666, 666, 712, 712, 713, 713, 845, 860, 873, 1097, 1098, 1113, 1381, 1381, 1472, 1472, 1488, 1488], "highest_longitudinal_frequency_at_gamma_cm-1": 1568, "frequencies_at_zone_boundary_cm-1": {"A": [44, 44, 48, 48, 67, 104, 114, 136, 136, 155, 155, 161, 161, 185, 185, 199, 199, 203, 203, 208, 212, 212, 226, 226, 243, 258, 266, 266, 328, 441, 666, 666, 712, 712, 713, 713, 853, 859, 879, 1097, 1098, 1113, 1381, 1381, 1474, 1474, 1486, 1486], "M": [62, 71, 101, 101, 103, 123, 133, 139, 152, 161, 171, 174, 176, 183, 198, 201, 212, 212, 228, 230, 236, 236, 241, 252, 254, 260, 269, 269, 295, 375, 664, 676, 712, 714, 729, 732, 844, 857, 869, 1090, 1090, 1105, 1375, 1456, 1464, 1482, 1503, 1562], "L": [77, 79, 93, 109, 112, 117, 135, 140, 145, 168, 179, 181, 186, 190, 194, 197, 199, 203, 218, 223, 232, 238, 241, 242, 250, 259, 269, 272, 326, 366, 664, 676, 712, 714, 729, 732, 845, 857, 869, 1090, 1090, 1105, 1375, 1450, 1468, 1478, 1527, 1538]}, "dispersion_cm-1": {"(ζ, 0, 0)": {"ζ = 0": [0, 0, 0, 67, 75, 75, 136, 140, 140, 141, 163, 171, 176, 177, 177, 194, 194, 199, 208, 211, 213, 223, 227, 232, 257, 263, 263, 278, 313, 389, 666, 666, 712, 712, 713, 720, 845, 860, 873, 1097, 1098, 1113, 1381, 1430, 1472, 1472, 1488, 1568], "ζ = 1/4*": [42, 43, 90, 102, 105, 110, 114, 126, 154, 162, 164, 172, 174, 178, 191, 197, 204, 207, 207, 224, 226, 226, 232, 242, 251, 260, 265, 286, 297, 379, 665, 671, 712, 714, 720, 726, 845, 858, 871, 1093, 1094, 1109, 1378, 1447, 1468, 1485, 1490, 1565], "ζ = 1/2": [62, 71, 101, 101, 103, 123, 133, 139, 152, 161, 171, 174, 176, 183, 198, 201, 212, 212, 228, 230, 236, 236, 241, 252, 254, 260, 269, 269, 295, 375, 664, 676, 712, 714, 729, 732, 844, 857, 869, 1090, 1090, 1105, 1375, 1456, 1464, 1482, 1503, 1562]}, "(ζ, ζ, 0)": {"ζ = 0": [0, 0, 0, 67, 75, 75, 136, 140, 140, 141, 163, 171, 176, 177, 177, 194, 194, 199, 208, 211, 213, 223, 227, 232, 257, 263, 263, 278, 313, 389, 666, 666, 712, 712, 713, 720, 845, 860, 873, 1097, 1098, 1113, 1381, 1430, 1472, 1472, 1488, 1568], "ζ = 1/3*": [74, 77, 112, 120, 126, 129, 130, 137, 142, 163, 168, 174, 177, 189, 208, 210, 211, 216, 224, 231, 235, 238, 240, 242, 259, 259, 262, 270, 295, 374, 669, 670, 717, 717, 726, 730, 844, 857, 868, 1089, 1089, 1104, 1404, 1422, 1475, 1494, 1522, 1528], "ζ = 1/2": [62, 71, 101, 101, 103, 123, 133, 139, 152, 161, 171, 174, 176, 183, 198, 201, 212, 212, 228, 230, 236, 236, 241, 252, 254, 260, 269, 269, 295, 375, 664, 676, 712, 714, 729, 732, 844, 857, 869, 1090, 1090, 1105, 1375, 1456, 1464, 1482, 1503, 1562]}, "(0, 0, ζ)": {"ζ = 0": [0, 0, 0, 67, 75, 75, 136, 136, 140, 140, 163, 176, 176, 177, 177, 193, 194, 194, 208, 208, 211, 213, 232, 232, 257, 258, 263, 263, 322, 440, 666, 666, 712, 712, 713, 713, 852, 860, 879, 1097, 1098, 1113, 1381, 1381, 1472, 1472, 1488, 1488], "ζ = 1/4*": [23, 23, 58, 66, 66, 67, 136, 136, 146, 146, 147, 170, 170, 182, 182, 196, 196, 201, 206, 206, 211, 213, 229, 229, 250, 258, 265, 265, 325, 440, 666, 666, 712, 712, 713, 713, 853, 859, 879, 1097, 1098, 1113, 1381, 1381, 1473, 1473, 1487, 1487], "ζ = 1/2": [44, 44, 48, 48, 67, 104, 114, 136, 136, 155, 155, 161, 161, 185, 185, 199, 199, 203, 203, 208, 212, 212, 226, 226, 243, 258, 266, 266, 328, 441, 666, 666, 712, 712, 713, 713, 853, 859, 879, 1097, 1098, 1113, 1381, 1381, 1474, 1474, 1486, 1486]}}, "density_of_states": {"bin_width_cm-1": 100, "percent_of_modes": [7, 25, 26, 4, 0, 0, 4, 8, 6, 0, 4, 2, 0, 2, 7, 3]}, "mean_frequency_cm-1": 514, "mean_frequency_by_element_cm-1": {"Na": 187, "La": 138, "C": 1013, "O": 500, "F": 218}, "debye_temperature_of_the_mean_frequency_K": 985, "widest_gap_cm-1": 262, "branch_groups": [{"branches": 29, "range_cm-1": [0, 328], "kinetic_energy_percent": {"O": 55, "La": 21, "Na": 10}}, {"branches": 1, "range_cm-1": [364, 441], "kinetic_energy_percent": {"F": 78, "O": 14}}, {"branches": 2, "range_cm-1": [664, 676], "kinetic_energy_percent": {"O": 91}}, {"branches": 4, "range_cm-1": [712, 732], "kinetic_energy_percent": {"O": 93}}, {"branches": 2, "range_cm-1": [844, 860], "kinetic_energy_percent": {"C": 78, "O": 22}}, {"branches": 1, "range_cm-1": [868, 879], "kinetic_energy_percent": {"C": 77, "O": 22}}, {"branches": 2, "range_cm-1": [1089, 1098], "kinetic_energy_percent": {"O": 100}}, {"branches": 1, "range_cm-1": [1104, 1113], "kinetic_energy_percent": {"O": 100}}, {"branches": 2, "range_cm-1": [1375, 1456], "kinetic_energy_percent": {"C": 74, "O": 26}}, {"branches": 4, "range_cm-1": [1464, 1568], "kinetic_energy_percent": {"C": 72, "O": 28}}], "zero_point_energy_meV_per_atom": 95.5, "vibrational_free_energy_meV_per_atom": {"50 K": 95, "100 K": 94, "200 K": 84, "298 K": 67, "600 K": -16, "1000 K": -176}, "vibrational_entropy_J_per_K_mol_atoms": {"50 K": 1.4, "100 K": 5.4, "200 K": 13.4, "298 K": 19.4, "600 K": 32.6, "1000 K": 43.9}, "isochoric_heat_capacity_J_per_K_mol_atoms": {"50 K": 3.2, "100 K": 8.8, "200 K": 13.9, "298 K": 16.5, "600 K": 21.0, "1000 K": 23.2}, "isochoric_specific_heat_at_298_K_J_per_g_K": 0.528, "mean_on_site_force_constant_N_per_m": {"Na": 53, "La": 194, "C": 903, "O": 388, "F": 68}, "rms_displacement_along_one_axis_at_298_K_Å": {"Na": 0.121, "La": 0.075, "C": 0.084, "O": 0.107, "F": 0.142}, "rms_displacement_along_one_axis_at_0_K_Å": {"Na": 0.067, "La": 0.033, "C": 0.052, "O": 0.063, "F": 0.074}, "rms_displacement_by_axis_at_298_K_Å": {"Na": {"c": 0.1, "perpendicular to c": 0.131}, "La": {"c": 0.074, "perpendicular to c": 0.075}, "C": {"c": 0.091, "perpendicular to c": 0.081}, "O": {"c": 0.122, "perpendicular to c": 0.1}, "F": {"c": 0.082, "perpendicular to c": 0.164}}}, "structure": {"cell": {"a": 5.099, "c": 8.657}, "sites": [["Na", "1a", 0, 0, 0], ["La", "2h", "1/3", "2/3", 0.2749], ["C", "1b", 0, 0, 0.5], ["C", "2i", "2/3", "1/3", 0.1938], ["O", "3k", 0.1456, 0.8544, 0.5], ["O", "6n", 0.8119, 0.1881, 0.1964], ["F", "1c", "1/3", "2/3", 0]], "relaxed_in": "r²SCAN", "starting_structure": "a calculated one from the Open Quantum Materials Database"}, "ground_state": {"method": "r²SCAN", "program": "dft", "energy_above_hull_meV_per_atom": 0, "magnetic_order": "none"}, "notes_on_the_results": {"notes": ["The zone's boundary is listed only where a wave doubles the cell. The softest mode there has 59% of its kinetic energy on La and 23% on O, and moves the atoms mostly perpendicular to c."]}, "run_times": {"this_property": ["r²SCAN single point (16 atoms, 144 k-points): 13 s on 4 vCPUs (AMD EPYC).", "r²SCAN single point, 53 runs: from 7 s (16 atoms, 144 k-points) to 26 s (32 atoms, 72 k-points) on 16 vCPUs (AMD EPYC), summing to 16 min.", "r²SCAN DFPT permittivity and Born charges with their ground state (16 atoms, 75 k-points, further k-points of its own for the field's response): 15 s on 16 vCPUs (AMD EPYC).", "phonopy, phonon spectrum and thermal properties from given force constants (16 atoms): 8 s on 4 vCPUs (Intel Xeon).", "phonopy, phonon density of states from given force constants (16 atoms): 4 s on 4 vCPUs (Intel Xeon).", "phonopy, phonon dispersion from given force constants (16 atoms): 2 s on 4 vCPUs (Intel Xeon).", "Together these used 4.4 vCPU-hours."]}}